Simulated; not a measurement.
{"property": "formation energy and charge levels of a defect in a 2D semiconductor or insulator", "host": "monolayer SnS (puckered)", "formula": "SnS", "defect": "the atoms of N₂ on a site of S", "symbol": "N₂_S", "series": ["Groups on a site of S, in monolayer SnS, with what is put in changing", "Monolayers with N₂ on the site of an anion, with the host changing"], "method": "Plane-wave PAW DFT in our DFT code, on a free-standing monolayer that repeats only in its plane, with no symmetry and no vibrations. r²SCAN+rVV10 made 96 rough relaxations in a cell of 48 sites at one k-point, from different sites, remade bonds, random moves and net spins, and from the lowest neutral shapes among 120 relaxations in a learned potential. The search had no starts from the learned potential PET-MAD. In 3,051 other cases its starts gave a neutral form over 0.1 eV (4% of a typical gap) below the other first starts' in 1.0%, and such a form of another defect in 2.4%. That test covered only neutral states. r²SCAN+rVV10 relaxed the lowest few at each charge in the main cell of 100 sites at Γ, and HSE06, which has no dispersion here, relaxed the lowest few of those, and each charge's shape at the next. r²SCAN+rVV10 also tried HSE06's lowest. rev-vdW-DF2 relaxed only r²SCAN+rVV10's lowest, or failing that HSE06's. Each of these three functionals has its own lattice, which is held. Forces were brought under 0.025 eV/Å. The charges from −2 to +2 were tried. The screened hybrid is a single point on HSE06's structure. It is r²SCAN with a share of exact exchange that follows the sheet's calculated screening, from 10% at short range to 100% at long range. Spin–orbit coupling is only in the values that name it, which are single points with any moment along the normal. Each listed charge's lowest state in the main cell was tested by our DFT code's search for lower electronic states. A charged cell is corrected to a lone defect by our own form of the dielectric-slab correction (after Komsa and others, Phys. Rev. X 4, 031044), with r²SCAN+rVV10's static polarisabilities and the far atoms' potentials. VASP 6.6.1 repeated r²SCAN+rVV10's structures as single points.", "lab_check_and_known_error": "This kind missed its lab check for levels, sites and ionisation energies, and passed it for the type of doping. The levels were measured by tunnelling in Mo and W dichalcogenides on substrates, while these sheets are free, and are themselves uncertain by 0.1 to 0.35 eV. With spin–orbit shifts added, HSE06's one-electron levels missed 21 measured depths by 0.30 eV on average (14% of the gap, against a mark of 10%), mostly by being shallower, and ordered 87% of clearly different pairs rightly. Its charge transition levels missed 12 by 0.29 eV (15%), the screened hybrid's by 0.27 (14%), and both ordered only 55% rightly. HSE06 had the measured type of doping in 24 of 26 cases, and the site, shape or spin in 10 of 14, some of them measured on thicker crystals, and two hosts' ionisation energies missed by 3% on average. Before doubtful measurements were set aside those were 25 of 29, 10 of 15 and, for three hosts, 6%. No formation energy was checked against a measurement. In r²SCAN+rVV10, and mostly in Mo and W dichalcogenides, a cell about twice as large moved formation energies and levels by 0.02 eV on average (under 1% of the mean energy or gap), though a shallow carrier's can move by 0.2. In that functional VASP repeated 49 formation energies to 0.02 eV on average (0.7% of their mean size), and 99 levels to under 0.01 eV (0.3% of the gap). In 59 cases from across this kind, a search with three times the starts found an HSE06 state that was over 0.1 eV lower (4% of a typical gap) at 10 of 195 charges, by up to 0.85 eV, though at none in a Mo or W dichalcogenide.", "definitions": "A defect counts as named while its guests stay near their sites and no other atom leaves its own by most of a bond. Other defects of the same atoms, such as swaps, weren't searched in full. Charge transition levels are thermodynamic, between the lowest shapes and spins found at each charge, and include the weakly screened energy of charging a sheet in vacuum. Of the band gaps, only the screened hybrid's and G₀W₀'s have that energy too, so a level just beyond another method's edge (a negative depth) can be inside a free sheet's gap. The screened hybrid's depths can be a few tenths of an eV too large, as its gap is mostly wider than G₀W₀'s and lacks spin–orbit coupling. A substrate or a dielectric would narrow the gap, and make donors and acceptors shallower. A carrier spreads over the cell if its mean weight on the outer half of the atoms is over 60% of that on all. A charge that is only such a carrier isn't counted, and a method that doesn't hold a charge has no value for its levels. A defect that is positive at mid-gap acts as a donor, and one that is negative as an acceptor, while a neutral one may still be a deep trap. There two charges are given where a level lies within 0.1 eV, and a neutral defect's spread carrier counts as given up. The screening length is 2π times the in-plane polarisability. One-electron levels are Kohn–Sham eigenvalues above that method's valence band, aligned by the far atoms with no charge correction. They're among the ten bands on either side of the last filled one, less those that spread over the cell. Without spin or spin–orbit coupling each holds two electrons. HSE06's solid reservoirs have r²SCAN+rVV10's cells, which are scaled to its own minimum unless they hold layers, chains or molecules. In a limit that is rich in one of the host's elements, the monolayer sets the other's, and no further compound is considered. A method in which the monolayer is unstable against its elements has no such limits. Heights count from the bent sheet, and nearest atoms are in Å from the defect's middle, with z along the normal. Moments are Hirshfeld's. A small v is a vacancy.", "notes": ["In HSE06 and r²SCAN+rVV10 neutral N₂_S is metastable, since the same atoms are lower as another defect, which is described at the end. No barrier between them was calculated, and no other neutral value is of that form.", "N₂_S(0) is counted, in r²SCAN+rVV10 and the runs that start from it, with a net spin of 2 μB.", "N₂_S(0) has another spin within 0.05 eV in HSE06, so its spin is undecided.", "N₂_S(-1) is counted, in r²SCAN+rVV10 and the runs that start from it, with another shape. There: One N lies 0.43 Å inwards from a site of S, with 1 N at 1.34 Å and 3 Sn at 2.26 and 2.37 (×2) Å. One N lies 0.44 Å outwards and 0.97 Å sideways from a site of S, with 1 N at 1.34 Å and 2 Sn at 2.27 Å. Around a taken site of S, Sn–Sn has closed from 3.96 to 3.34 Å.", "N₂_S(-2) fits the model of its charge poorly, so its correction is less sure.", "At the charge +2 the atoms ended in HSE06 as another defect than when neutral, or didn't settle, so the levels and the stable charges leave it out."], "host_values": {"lattice_constants_Å": {"HSE06": [3.965, 4.439], "r²SCAN+rVV10": [3.959, 4.353], "rev-vdW-DF2": [4.053, 4.243]}, "bonds_in_HSE06_Å": {"Sn–S": [2.57, 2.66]}, "band_gap_eV": {"HSE06": 2.23, "screened hybrid": 3.08, "r²SCAN+rVV10": 1.87, "rev-vdW-DF2": 1.51, "r²SCAN+rVV10 with spin–orbit coupling": 1.79, "G₀W₀ from r²SCAN, on HSE06's structure": 3.07}, "valence_band_from_the_vacuum_eV": {"HSE06": -5.21, "screened hybrid": -5.67, "r²SCAN+rVV10": -4.95, "rev-vdW-DF2": -4.79, "r²SCAN+rVV10 with spin–orbit coupling": -4.96}, "static_screening_length_in_r²SCAN+rVV10_Å": 79.6, "carriers_trapped_by_the_perfect_sheet": {"about": "In the same cells and methods, the sheet with no defect was searched for a pair of holes or of electrons that traps itself, from joined atoms and broken bonds, and in HSE06 for a single carrier, from a few distortions. A positive depth means that they are lower trapped than in the band, and a negative one that the state is metastable. No barrier to trapping was calculated, and none of this was checked against a measurement.", "states": [{"carriers": "an electron", "structure_in_HSE06": "Of the host's atoms, these have drawn together: S–Sn from 3.37 to 2.67 Å. Of the host's atoms, these have drawn apart: S–Sn from 2.66 to 3.12 Å, S–Sn from 2.66 to 3.15 Å and S–Sn from 2.66 to 3.26 Å. The sheet bends by 0.3 Å across the cell. The largest moment is 0.31 μB, on Sn.", "transition": "(0/-1)", "below_the_conduction_band_eV": {"HSE06": -0.44, "screened hybrid": -0.01}}, {"carriers": "two electrons", "structure_in_HSE06": "Of the host's atoms, these have drawn together: S–Sn from 3.37 to 2.61 Å, S–Sn from 3.37 to 2.69 Å, S–Sn from 3.37 to 2.75 Å and Sn–Sn from 4.16 to 3.01 Å. Of the host's atoms, these have drawn apart: S–Sn from 2.66 to 3.18 Å, S–Sn from 2.66 to 3.24 Å and S–Sn from 2.66 to 3.52 Å. The sheet bends by 0.4 Å across the cell.", "transition": "(0/-2)", "below_the_conduction_band_eV": {"HSE06": -0.16, "screened hybrid": 0.28, "r²SCAN+rVV10": -0.3}}, {"carriers": "a hole", "structure_in_HSE06": "No bond is made or broken. The sheet bends by 0.2 Å across the cell. The largest moment is 0.32 μB, on Sn.", "transition": "(+1/0)", "above_the_valence_band_eV": {"HSE06": -0.15, "screened hybrid": 0.23}}, {"carriers": "two holes", "structure_in_HSE06": "Of the host's atoms, these have drawn together: S–Sn from 3.37 to 2.60 Å (×2). Of the host's atoms, these have drawn apart: S–Sn from 2.66 to 3.47 Å (×2). The sheet bends by 0.5 Å across the cell.", "transition": "(+2/0)", "above_the_valence_band_eV": {"HSE06": -0.08, "screened hybrid": 0.26, "r²SCAN+rVV10": -0.36}}]}, "formation_energy_eV_per_formula_unit": {"HSE06": -0.82, "r²SCAN+rVV10": -0.77, "rev-vdW-DF2": -0.83}}, "formation_energy_when_neutral_eV": {"caution": "Some of these results are doubtful; see the notes after them.", "from N₂ gas and α-S": {"HSE06": 3.72, "r²SCAN+rVV10": 3.24, "rev-vdW-DF2": 3.07, "r²SCAN+rVV10 in VASP": 3.22}, "on the two limits": "They are lower bounds, since a guest's own compounds with the host's elements may form first, which can raise them by several eV.", "Sn-rich, with N from N₂ gas": {"HSE06": 2.9, "r²SCAN+rVV10": 2.47, "rev-vdW-DF2": 2.23}, "S-rich, with N from N₂ gas": {"HSE06": 3.72, "r²SCAN+rVV10": 3.24, "rev-vdW-DF2": 3.07}, "notes_on_the_results": {"caution": ["At the charge 0, r²SCAN+rVV10 has another shape or spin than HSE06, and rev-vdW-DF2 starts from that. At the charge 0 the same atoms were 1.5 eV lower as another defect, in HSE06, which isn't counted."]}}, "charge_with_the_Fermi_level_at_mid_gap": {"HSE06": "+1", "screened hybrid": "+1", "r²SCAN+rVV10": "+1", "rev-vdW-DF2": "+1"}, "charges_stable_within_the_gap": {"HSE06": [1, 0, -1, -2], "screened hybrid": [1, -1, -2]}, "charge_transition_levels": [{"transition": "(+1/0)", "caution": "Some of these results are doubtful; see the notes after them.", "from_the_vacuum_eV": {"HSE06": -3.71, "screened hybrid": -3.82, "r²SCAN+rVV10": -3.9, "rev-vdW-DF2": -3.75, "r²SCAN+rVV10 with spin–orbit coupling": -3.92, "r²SCAN+rVV10 in VASP": -3.88}, "above_the_valence_band_eV": {"HSE06": 1.5, "screened hybrid": 1.85, "r²SCAN+rVV10": 1.05, "rev-vdW-DF2": 1.04, "r²SCAN+rVV10 with spin–orbit coupling": 1.05}, "below_the_conduction_band_eV": {"HSE06": 0.73, "screened hybrid": 1.23, "r²SCAN+rVV10": 0.82, "rev-vdW-DF2": 0.47, "r²SCAN+rVV10 with spin–orbit coupling": 0.74}, "notes_on_the_results": {"caution": ["At the charge 0, r²SCAN+rVV10 has another shape or spin than HSE06, and rev-vdW-DF2 starts from that. At the charge +1 the same atoms were 0.8 eV lower as another defect, in HSE06, which isn't counted. At the charge 0 the same atoms were 1.5 eV lower as another defect, in HSE06, which isn't counted. In the screened hybrid the charge 0 is never the lowest (negative U)."]}}, {"transition": "(0/-1)", "caution": "Some of these results are doubtful; see the notes after them.", "from_the_vacuum_eV": {"HSE06": -3.63, "screened hybrid": -3.85, "r²SCAN+rVV10": -3.72, "rev-vdW-DF2": -3.72, "r²SCAN+rVV10 with spin–orbit coupling": -3.73, "r²SCAN+rVV10 in VASP": -3.7}, "above_the_valence_band_eV": {"HSE06": 1.58, "screened hybrid": 1.82, "r²SCAN+rVV10": 1.23, "rev-vdW-DF2": 1.07, "r²SCAN+rVV10 with spin–orbit coupling": 1.23}, "below_the_conduction_band_eV": {"HSE06": 0.66, "screened hybrid": 1.26, "r²SCAN+rVV10": 0.64, "rev-vdW-DF2": 0.44, "r²SCAN+rVV10 with spin–orbit coupling": 0.56}, "notes_on_the_results": {"caution": ["At the charge 0, r²SCAN+rVV10 has another shape or spin than HSE06, and rev-vdW-DF2 starts from that. At the charge -1, r²SCAN+rVV10 has another shape or spin than HSE06, and rev-vdW-DF2 starts from that. At the charge 0 the same atoms were 1.5 eV lower as another defect, in HSE06, which isn't counted. In the screened hybrid the charge 0 is never the lowest (negative U)."]}}, {"transition": "(-1/-2)", "caution": "Some of these results are doubtful; see the notes after them.", "from_the_vacuum_eV": {"HSE06": -3.43, "screened hybrid": -3.49, "r²SCAN+rVV10": -3.51, "rev-vdW-DF2": -3.45, "r²SCAN+rVV10 with spin–orbit coupling": -3.53, "r²SCAN+rVV10 in VASP": -3.48}, "above_the_valence_band_eV": {"HSE06": 1.78, "screened hybrid": 2.18, "r²SCAN+rVV10": 1.44, "rev-vdW-DF2": 1.35, "r²SCAN+rVV10 with spin–orbit coupling": 1.44}, "below_the_conduction_band_eV": {"HSE06": 0.45, "screened hybrid": 0.9, "r²SCAN+rVV10": 0.43, "rev-vdW-DF2": 0.16, "r²SCAN+rVV10 with spin–orbit coupling": 0.35}, "notes_on_the_results": {"caution": ["At the charge -1, r²SCAN+rVV10 has another shape or spin than HSE06, and rev-vdW-DF2 starts from that."]}}, {"transition": "(+1/-1)", "caution": "Some of these results are doubtful; see the notes after them.", "from_the_vacuum_eV": {"HSE06": -3.67, "screened hybrid": -3.84, "r²SCAN+rVV10": -3.81, "rev-vdW-DF2": -3.74, "r²SCAN+rVV10 with spin–orbit coupling": -3.82, "r²SCAN+rVV10 in VASP": -3.79}, "above_the_valence_band_eV": {"HSE06": 1.54, "screened hybrid": 1.83, "r²SCAN+rVV10": 1.14, "rev-vdW-DF2": 1.05, "r²SCAN+rVV10 with spin–orbit coupling": 1.14}, "below_the_conduction_band_eV": {"HSE06": 0.69, "screened hybrid": 1.25, "r²SCAN+rVV10": 0.73, "rev-vdW-DF2": 0.45, "r²SCAN+rVV10 with spin–orbit coupling": 0.65}, "notes_on_the_results": {"caution": ["At the charge -1, r²SCAN+rVV10 has another shape or spin than HSE06, and rev-vdW-DF2 starts from that. At the charge +1 the same atoms were 0.8 eV lower as another defect, in HSE06, which isn't counted."]}}], "agreement_of_the_methods": "HSE06, r²SCAN+rVV10 and rev-vdW-DF2 agree on the sign of the formation energy from the elements, and span 0.65 eV, or 17% of the largest. HSE06, screened hybrid, r²SCAN+rVV10 and rev-vdW-DF2 agree on its charge at mid-gap. From the vacuum, the 4 functionals' (+1/0) levels span 0.19 eV, or 9% of HSE06's gap. From the vacuum, the 4 functionals' (0/-1) levels span 0.22 eV, or 10% of HSE06's gap. From the vacuum, the 4 functionals' (-1/-2) levels span 0.08 eV, or 4% of HSE06's gap. From the vacuum, the 4 functionals' (+1/-1) levels span 0.17 eV, or 8% of HSE06's gap.", "states": [{"charge": 1, "method": "HSE06", "net_spin_μB": 1, "structure": "One N lies 0.20 Å inwards and 0.34 Å sideways from a site of S, with 1 N at 1.14 Å. From it, that site's other neighbours are 3 Sn at 2.55, 2.72 and 3.39 Å. One N lies 0.62 Å outwards and 0.56 Å sideways from a site of S, with 1 N at 1.14 Å. Of the host's atoms, these have drawn together: S–Sn from 3.37 to 2.72 Å.", "largest_moments_μB": ["N 0.32", "Sn 0.26", "N 0.15", "Sn 0.09", "Sn 0.06"], "Bader_charges_e": ["N -0.36", "N -0.18"], "one_electron_levels_in_the_gap_eV": {"HSE06": ["1.02: up, filled, 46% on N, 42% on Sn, 12% on S"], "r²SCAN+rVV10 with spin–orbit coupling": ["0.82: filled", "1.58: empty"]}, "charge_correction_eV": 0.5, "nearest_atoms": ["N -0.16 0.35 0.94", "N 0.16 -0.35 1.78", "Sn 0.12 -0.31 -1.52", "Sn -2.00 2.28 1.43", "Sn 2.12 -2.57 1.68", "Sn -1.89 -2.62 1.59", "Sn 2.44 2.45 1.53", "S -1.81 2.48 -1.09", "S 2.07 -1.86 -0.80", "S -1.82 -1.97 -0.91", "S 2.08 2.44 -0.99", "S -3.80 0.37 1.15", "S 0.14 -4.28 1.21"], "next_states_found": [{"higher_by_eV": {"HSE06": 0.06}, "net_spin_μB": 1, "structure": "One N lies 0.19 Å inwards and 0.40 Å sideways from a site of S, with 1 N at 1.13 Å and 1 Sn at 2.49 Å. From it, that site's other neighbours are 2 Sn at 3.50 and 3.52 Å. One N lies 0.59 Å outwards and 0.46 Å sideways from a site of S, with 1 N at 1.13 Å. Of the host's atoms, these have drawn together: S–Sn from 3.37 to 2.72 Å."}]}, {"charge": 0, "method": "HSE06", "net_spin_μB": 0, "structure": "One N lies 0.40 Å inwards and 0.35 Å sideways from a site of S, with 1 N at 1.20 Å and 2 Sn at 2.34 and 2.36 Å. From it, that site's other neighbours are 1 Sn at 3.51 Å. One N lies 0.50 Å outwards and 0.78 Å sideways from a site of S, with 1 N at 1.20 Å and 1 Sn at 2.35 Å. Of the host's atoms, these have drawn together: S–Sn from 3.37 to 2.74 Å. Of the host's atoms, these have drawn apart: S–Sn from 2.66 to 3.29 Å.", "Bader_charges_e": ["N -0.57", "N -0.47"], "one_electron_levels_in_the_gap_eV": {"HSE06": ["0.89: filled, 49% on N, 41% on Sn, 10% on S"], "r²SCAN+rVV10 with spin–orbit coupling": ["0.31: filled", "0.66: filled", "1.47: empty", "1.74: empty"]}, "nearest_atoms": ["N -0.17 0.35 0.71", "N 0.17 -0.35 1.62", "Sn 0.13 -0.10 -1.56", "Sn 1.85 -2.00 1.66", "Sn -1.66 2.04 1.41", "Sn -1.94 -2.36 1.50", "Sn 2.40 2.61 1.49", "S -1.84 -1.82 -1.03", "S -1.79 2.66 -1.09", "S 2.09 -1.66 -0.87", "S 2.07 2.63 -1.03", "S -3.75 0.46 1.06", "S 0.11 -3.98 1.21"], "next_states_found": [{"higher_by_eV": {"HSE06": 0.02}, "net_spin_μB": 2, "structure": "One N lies 0.38 Å inwards and 0.33 Å sideways from a site of S, with 1 N at 1.24 Å and 2 Sn at 2.28 and 2.36 Å. From it, that site's other neighbours are 1 Sn at 3.12 Å. One N lies 0.32 Å outwards and 0.68 Å sideways from a site of S, with 1 N at 1.24 Å and 1 Sn at 2.28 Å. The sheet bends by 0.1 Å across the cell."}, {"higher_by_eV": {"HSE06": 0.07}, "net_spin_μB": 2, "structure": "One N lies 0.29 Å inwards and 0.07 Å sideways from a site of S, with 1 N at 1.23 Å and 1 Sn at 2.34 Å. From it, that site's other neighbours are 2 Sn at 2.56 Å. One N lies 0.40 Å outwards and 0.93 Å sideways from a site of S, with 1 N at 1.23 Å."}]}, {"charge": -1, "method": "HSE06", "net_spin_μB": 1, "structure": "One N lies 0.50 Å inwards and 0.40 Å sideways from a site of S, with 1 N at 1.31 Å and 2 Sn at 2.19 and 2.24 Å. From it, that site's other neighbours are 1 Sn at 3.07 Å. One N lies 0.22 Å outwards and 0.85 Å sideways from a site of S, with 1 N at 1.31 Å and 2 Sn at 2.23 Å. Of the host's atoms, these have drawn apart: S–Sn from 2.66 to 3.32 Å. The sheet bends by 0.2 Å across the cell.", "largest_moments_μB": ["N 0.36", "N 0.31", "Sn 0.09"], "Bader_charges_e": ["N -0.84", "N -0.82"], "one_electron_levels_in_the_gap_eV": {"HSE06": ["0.32: up, filled, 49% on N, 34% on Sn, 17% on S", "0.49: up, filled, 40% on Sn, 39% on N, 21% on S", "0.64: down, filled, 42% on Sn, 41% on N, 17% on S", "2.00: down, empty, 45% on Sn, 35% on N, 20% on S"], "r²SCAN+rVV10 with spin–orbit coupling": ["0.36: filled", "0.45: filled", "0.51: filled", "1.15: empty"]}, "charge_correction_eV": 0.52, "nearest_atoms": ["N -0.53 0.07 0.55", "N 0.53 -0.07 1.31", "Sn -1.94 1.66 1.26", "Sn -0.28 -0.32 -1.58", "Sn 1.63 -1.99 1.50", "Sn 1.71 1.75 1.81", "Sn -2.28 -2.28 1.22", "S 1.78 -1.91 -1.07", "S 3.82 0.26 1.23", "S 1.69 2.37 -0.73", "S -2.36 -1.99 -1.33", "S -2.18 2.52 -1.14", "S -4.20 0.30 0.88", "S -0.28 -3.93 1.02"], "next_states_found": [{"higher_by_eV": {"HSE06": 0.09}, "net_spin_μB": 1, "structure": "One N lies 0.46 Å inwards from a site of S, with 1 N at 1.33 Å and 3 Sn at 2.25 and 2.38 (×2) Å. One N lies 0.41 Å outwards and 1.01 Å sideways from a site of S, with 1 N at 1.33 Å and 2 Sn at 2.28 Å. Around a taken site of S, Sn–Sn has closed from 3.96 to 3.34 Å. Of the host's atoms, these have drawn apart: S–Sn from 2.66 to 3.16 Å and S–Sn from 2.66 to 3.17 Å."}]}, {"charge": -2, "method": "HSE06", "net_spin_μB": 0, "structure": "One N lies 0.47 Å inwards from a site of S, with 1 N at 1.42 Å and 3 Sn at 2.19 and 2.28 (×2) Å. One N lies 0.42 Å outwards and 1.06 Å sideways from a site of S, with 1 N at 1.42 Å and 2 Sn at 2.16 Å. Around a taken site of S, Sn–Sn has closed from 3.96 to 3.29 Å. Of the host's atoms, these have drawn apart: S–Sn from 2.66 to 3.48 Å and S–Sn from 2.66 to 3.49 Å.", "Bader_charges_e": ["N -1.03", "N -1.05"], "one_electron_levels_in_the_gap_eV": {"HSE06": ["0.33: filled, 45% on N, 37% on Sn, 18% on S", "0.52: filled, 44% on Sn, 32% on N, 24% on S"], "r²SCAN+rVV10 with spin–orbit coupling": ["0.33 (×2): filled", "0.51 (×2): filled"]}, "charge_correction_eV": 2.09, "nearest_atoms": ["N 0.00 0.54 0.61", "N 0.00 -0.54 1.53", "Sn 1.71 -1.85 1.65", "Sn -1.71 -1.85 1.65", "Sn 0.00 -0.02 -1.51", "Sn 1.64 1.95 1.32", "Sn -1.64 1.95 1.32", "S -1.94 -1.74 -0.95", "S 1.94 -1.74 -0.95", "S 1.93 2.75 -1.13", "S -1.93 2.75 -1.13", "S 0.00 -3.98 1.29", "S 3.87 0.51 1.01", "S -3.87 0.51 1.01"], "next_states_found": [{"higher_by_eV": {"HSE06": 0.05}, "net_spin_μB": 0, "structure": "One N lies 0.46 Å inwards and 0.72 Å sideways from a site of S, with 1 N at 1.42 Å and 3 Sn at 2.18, 2.24 and 2.29 Å. From it, that site's other neighbours are 1 Sn at 3.11 Å. One N lies 0.42 Å outwards and 0.88 Å sideways from a site of S, with 1 N at 1.42 Å and 2 Sn at 2.13 and 2.15 Å. Of the host's atoms, these have drawn apart: S–Sn from 2.66 to 3.33 Å and S–Sn from 2.66 to 3.44 Å. The sheet bends by 0.3 Å across the cell."}]}], "lowest_neutral_shapes_of_the_search": [{"method": "r²SCAN+rVV10, roughly, in the small cell", "above_the_lowest_eV": 0.0, "net_spin_μB": 2, "structure": "One N lies 0.37 Å inwards and 0.33 Å sideways from a site of S, with 1 N at 1.24 Å and 2 Sn at 2.28 and 2.37 Å. From it, that site's other neighbours are 1 Sn at 3.12 Å. One N lies 0.32 Å outwards and 0.70 Å sideways from a site of S, with 1 N at 1.24 Å and 1 Sn at 2.28 Å."}, {"method": "r²SCAN+rVV10, roughly, in the small cell", "above_the_lowest_eV": 0.01, "net_spin_μB": 2, "structure": "One N lies 0.27 Å inwards and 0.12 Å sideways from a site of S, with 1 N at 1.24 Å and 1 Sn at 2.34 Å. From it, that site's other neighbours are 2 Sn at 2.52 and 2.58 Å. One N lies 0.40 Å outwards and 0.91 Å sideways from a site of S, with 1 N at 1.24 Å and 2 Sn at 2.49 and 2.52 Å."}, {"method": "r²SCAN+rVV10, roughly, in the small cell", "above_the_lowest_eV": 0.02, "net_spin_μB": 0, "structure": "One N lies 0.38 Å inwards and 0.31 Å sideways from a site of S, with 1 N at 1.21 Å and 2 Sn at 2.37 Å. From it, that site's other neighbours are 1 Sn at 3.34 Å. One N lies 0.48 Å outwards and 0.81 Å sideways from a site of S, with 1 N at 1.21 Å and 1 Sn at 2.39 Å. Of the host's atoms, these have drawn together: S–Sn from 3.31 to 2.75 Å."}, {"method": "r²SCAN+rVV10, roughly, in the small cell", "above_the_lowest_eV": 0.09, "net_spin_μB": 0, "structure": "One N lies 0.58 Å inwards and 0.22 Å sideways from a site of S, with 1 N at 1.21 Å and 2 Sn at 2.32 and 2.37 Å. From it, that site's other neighbours are 1 Sn at 3.16 Å. One N lies 0.05 Å inwards and 0.87 Å sideways from a site of S, with 1 N at 1.21 Å and 1 Sn at 2.33 Å. The sheet bends by 0.1 Å across the cell."}], "the_same_neutral_atoms_as_another_defect": {"lower_by_eV": {"HSE06": 1.52, "r²SCAN+rVV10": 1.07}, "method": "HSE06", "net_spin_μB": 0, "structure": "One N lies 3.77 Å beyond the sheet's outer plane of atoms, leaning from its nearest atom, with 1 N at 1.09 Å. One N lies 3.55 Å beyond the sheet's outer plane of atoms, in line with a site of Sn on the sheet's far side along the normal, with 1 N at 1.09 Å. A site of S is empty, and around it Sn–Sn is 3.40 and 3.51 (×2) Å, against 3.96 and 4.16 Å in the perfect sheet. No covalent bond's length joins the N₂ to the sheet. The sheet bends by 0.1 Å across the cell."}, "run_times": ["r²SCAN+rVV10 single point in our DFT code (48 atoms): 20 s on 4 vCPUs (AMD EPYC).", "r²SCAN+rVV10 rough relaxations of the search, up to eight in turn, in our DFT code, 18 runs (49 atoms): 214 to 2,334 s each on 4 vCPUs (AMD EPYC 9755).", "relaxations with a learned potential, and not DFT (49 atoms): 8 s on one shared H100.", "r²SCAN+rVV10 single point in our DFT code, 7 runs (100 to 101 atoms): 44 to 219 s each on 16 vCPUs (AMD EPYC, AMD EPYC 9755).", "r²SCAN+rVV10 relaxation in our DFT code, 15 runs (101 atoms): 192 to 656 s each on 16 vCPUs (AMD EPYC 9755, Intel Xeon 6975P-C).", "HSE06 single point in our DFT code (100 atoms): 16 s on one H200.", "HSE06 relaxation in our DFT code, 22 runs (101 atoms): 17 to 62 s each on one H100.", "r²SCAN+rVV10 search for a lower electronic state in our DFT code, 11 runs (101 atoms): 292 to 595 s each on 16 vCPUs (AMD EPYC 9755).", "HSE06 search for a lower electronic state in our DFT code, 10 runs (101 atoms): 37 to 76 s each on one H100.", "screened hybrid single point in our DFT code (100 atoms): 37 s on one H200.", "screened hybrid single point with a search for a lower electronic state in our DFT code, 5 runs (101 atoms): 48 to 134 s each on one H100.", "rev-vdW-DF2 single point in our DFT code (100 atoms): 46 s on 16 vCPUs (AMD EPYC).", "rev-vdW-DF2 relaxation with a search for a lower electronic state in our DFT code, 5 runs (101 atoms): 222 to 617 s each on 16 vCPUs (AMD EPYC 9755).", "r²SCAN+rVV10 spin–orbit single point in our DFT code (100 atoms): 11 s on one H200.", "r²SCAN+rVV10 spin–orbit single point with a search for a lower electronic state in our DFT code, 5 runs (101 atoms): 14 to 44 s each on one H100."]}